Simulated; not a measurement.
{"formula": "Cu3N", "space_group": "Pm-3m", "property": "point defect", "of": {"defect": "interstitial Li"}, "method": {"name": "r²SCAN supercell at one k-point, searched from several starting structures in PBEsol, corrected for its size, and set against HSE06's band edges", "program": "VASP 6.6.1, with our DFT code for the band edges and the permittivity, and pydefect 0.10.1 for the correction", "known_error": "This sort of defect wasn't checked systematically, but donors' levels deeper than 0.1 eV were 0.4 eV from measured ones on average, and anion vacancies' 0.6 eV; formation energies were 0.5 eV off for Schottky and Frenkel pairs, nearly all in halides, and a like calculation of neutral oxygen vacancies was 0.8 eV off."}, "notes": ["Charges from +1 to −1 were calculated, in a supercell of 64 atoms whose images lie 10.7 Å apart. There, at one mean-value k-point, away from Γ, VASP relaxed eight defect structures with PBEsol, and then, with r²SCAN, the best at each charge that the defect held. A relaxation stops, often at its first step in the second functional, once it is predicted to gain under 4 meV more in the first or 8 meV in the second, and that gain is counted. One that runs out of steps may have up to 50 meV left. The size correction (after Kumagai and Oba) uses a static permittivity of 12.9.", "Aligned by the mean electrostatic potential, HSE06's valence-band top lies 0.70 eV below r²SCAN's, and its conduction-band bottom 0.09 eV below r²SCAN's, whose gap is 0.25 eV with the supercell's settings. Unless it is said below, a deep level stays put while those edges move, so its depth changes by that edge's shift.", "Only the nearest neighbours are listed, so longer bonds may be left out."], "caution": "Some of these results are doubtful; see the notes after them.", "values": {"host_band_gap_eV": 0.87, "stable_charges": [1, 0], "transition_levels": [{"charges": "+1/0", "above_valence_band_eV": 0.85, "below_conduction_band_eV": 0.02, "kind": "shallow donor"}], "formation_energy_with_fermi_level_at_valence_band_top_eV": {"+1": -1.13, "0": -0.29}, "formation_energy_with_fermi_level_in_mid_gap_eV": -0.7, "growth_for_these_energies": {"chemical_potentials_from_elements_at_0_K_eV": {"Li": -0.84}, "in_equilibrium_with": ["the phases into which the crystal would decompose, in its place", "elemental Cu", "solid LiN₂ from our own calculations"]}}, "structure": {"cell": {"a": 3.788}, "sites": [["Cu", "3c", 0, 0.5, 0.5], ["N", "1b", 0.5, 0.5, 0.5]], "relaxed_in": "r²SCAN", "starting_structure": "a measured one from the Crystallography Open Database"}, "ground_state": {"method": "r²SCAN", "program": "our DFT code", "energy_above_hull_meV_per_atom": 242, "magnetic_order": "none"}, "notes_on_the_results": {"notes": ["Its formation energy is below zero at every Fermi level, so either the crystal takes up this defect in bulk, or a competing phase that would limit it isn't listed.", "The level (+1/0) is shallow: no deeper state of its electron was found by a search that began in PBEsol, and a hydrogen-like model with a calculated band mass of 0.22 free-electron masses binds it by roughly 0.018 eV.", "At a charge of +1, it has 2 N at 1.96 Å, and one Cu atom has moved 2.7 Å away from it.", "By these energies the crystal can't form from N₂ at 1000 K and 1 bar (−1.03 eV for N), so, of the growths that its competing phases allow, the one that needs the least of that gas is taken, whether or not it is the best. These energies put the crystal 238 meV per atom above its competing phases of other formulas, so it is taken as level with them, which narrows the chemical potentials' range or fixes them. From its element at 0 K, whatever else that would form, it costs 0.84 eV less.", "At a charge of +1, two of the structures began with this Li exchanged with a nearby Cu. Low-lying results were relaxed at neighbouring charges too. The promising ones were relaxed with r²SCAN too, and were to count only where they lay over 0.05 eV below the best other structure. In VASP's runs with r²SCAN, those led to a lower structure than the rest of the search did, by 0.49 eV at +1. At +1 this Li has taken the place of one Cu, and lies 0.15 Å from that site. So the defect is there really Li on Cu's site, with an interstitial Cu 2.87 Å away. At +1 that Cu has 11 Cu at 2.60 to 2.64 Å and 1 Li at 2.87 Å. No barrier between the forms was calculated, so a higher one may persist, with other levels. With a shallow or a trapped carrier, the defect keeps the form that it has at the charge which binds that carrier. The distortions that might trap a carrier at +1 were sought only on the Li and the atoms nearest it, which needn't include the displaced Cu. Once this Li has the site of one Cu, and that atom lies about 3.2 Å away or more, the two are taken as separate defects, and aren't counted here. Those may together cost less.", "No growth is in equilibrium with so unstable a crystal. Its own atoms' chemical potentials are on average 0.24 eV higher than those that are used, and one element's may be several times that, which would shift the formation energies, but not the levels.", "The remaining notes are on the crystal's structure and ground state.", "Learned potentials relaxed some other structures of this formula and put them higher, and DFT didn't calculate them, so one may still be lower.", "In r²SCAN, a gap as narrow as this crystal's is often half the real one, or less."]}, "run_times": {"this_property": ["Our DFT code, r²SCAN single point (4 atoms, 256 k-points): 4 s on 4 vCPUs (AMD EPYC).", "Our DFT code, HSE06 single point with band energies (4 atoms, 256 k-points, bands at 1 k-point): 12 s on 16 vCPUs (AMD EPYC).", "Our DFT code, HSE06 single point (4 atoms, 256 k-points): 6 s on 16 vCPUs (AMD EPYC).", "Our DFT code, r²SCAN single point with band energies (4 atoms, 500 k-points, bands at 4 k-points): 5 s on 4 vCPUs (AMD EPYC).", "Our DFT code, r²SCAN DFPT Γ-point phonons, permittivity and Born charges with their ground state (4 atoms, 500 k-points, 5,324-point k-mesh for the density and further k-points of its own for the field's response): 89 s on 4 vCPUs (Intel Xeon).", "pydefect, finite-size charge corrections, 9 runs: 3 to 4 s each on 4 vCPUs, summing to 28 s.", "Its runs, timed or not, include those on the perfect crystal, and any on an element, but not those behind its hull of competing phases."]}}